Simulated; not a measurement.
{"formula": "Zn2MnI6", "space_group": "C2/m", "property": "effective masses", "method": {"name": "r²SCAN+U+rVV10 without spin–orbit coupling or phonons, as the bare bands' conductivity masses, averaged over each edge's carriers at 300 K", "program": "The DFT code and BoltzTraP2 26.3.1", "known_error": "We have no test on magnets, whose masses depend strongly on the functional and the U."}, "notes": ["The layers lie in the bc plane.", "A carrier's mass is the harmonic mean over directions.", "The distance to the next band is the least at one k-point, among the states within 0.1 eV of the edge.", "Spin–orbit coupling on its heavy atoms can change the masses markedly.", "The moments are held in their order, which a real crystal may have lost at 300 K. Another order, even of nearly the same energy, can halve or double a heavy mass.", "Values are capped at 50 mₑ. A heavier mass is only rough, and the interpolation's noise can make it far too light.", "These masses can depend strongly on the U, and with the same U two codes differed by a quarter in one of our tests. Real carriers in such a crystal may hop as small polarons, which are left out.", "The remaining notes are on the crystal's structure and ground state.", "In our tests on five chlorides and bromides, the gap in r²SCAN with a U was up to 1.5 eV too narrow.", "r²SCAN+U+rVV10 can choose the wrong magnetic order, or give one to a crystal that really has none."], "caution": "The crystal's structure or ground state is in some doubt; see the notes after the results.", "structure": {"cell": {"a": 16.013, "b": 4.106, "c": 11.437, "beta": 121.56}, "sites": [["Zn", "4i", 0.4475, 0, 0.3299], ["Mn", "2a", 0, 0, 0], ["I", "4i", 0.1117, 0, 0.8409], ["I", "4i", 0.3675, 0, 0.4795], ["I", "4i", 0.3704, 0, 0.8311]], "relaxed_in": "r²SCAN+U+rVV10 (U = 1.7 eV on Mn)", "starting_structure": "a calculated one from the Alexandria database"}, "values": {"electron_mass_mₑ": 0.46, "electron_masses_by_direction_mₑ": {"along b": 0.26, "along c": 0.49, "normal to the bc plane": 1.4}, "electron_mass_within_layers_mₑ": 0.34, "electron_density_of_states_mass_mₑ": 0.55, "effective_density_of_conduction_states_at_300_K_per_cm3": 1e+19, "distance_to_the_next_conduction_band_of_its_spin_eV": 0.08, "hole_mass_mₑ": 0.82, "hole_masses_by_direction_mₑ": {"along b": 0.28, "at 12° from the normal to the ab plane": 10, "at 12° from a": "over 50"}, "hole_mass_within_layers_mₑ": 0.55, "hole_density_of_states_mass_mₑ": 2.2, "effective_density_of_valence_states_at_300_K_per_cm3": 8e+19, "distance_to_the_next_valence_band_of_its_spin_eV": 0.74}, "ground_state": {"method": "r²SCAN+U+rVV10", "program": "dft", "energy_above_hull_meV_per_atom": 41, "magnetic_order": "antiferromagnetic", "kind_of_order_is_decided_in_this_method": false}, "notes_on_the_results": {"notes": ["Holes: 0.28 mₑ along b, 10.2 at 12° from the normal to the ab plane and over 100000 at 12° from a, with a harmonic mean of 0.82. Within the layers the mass runs from 0.28 mₑ along b to 19.3 along c, with a harmonic mean of 0.55. Their density-of-states mass, with all bands and valleys, is 2.17 mₑ. At the edge's own wavevector, the next band of its spin lies 0.85 eV lower. Among the states within 0.1 eV of the edge, that vertical distance falls to about 0.74 eV.", "The magnetic cell is twice as large as the crystal's primitive cell. That folds the bands, so the next band can be the same one, brought from another wavevector.", "The remaining notes are on the crystal's structure and ground state.", "The crystal's relaxation began in space group P-1 with 9 atoms in the primitive cell, and ended within 0.03 Å of the higher symmetry of space group C2/m.", "The magnetic order is undecided, since the lowest states are too close to rank with confidence."]}, "run_times": {"this_property": ["r²SCAN+U+rVV10 single point with band energies, 7 runs (18 atoms, 72 k-points, spin-polarised): from 34 s (bands at 1 k-point) to 3.1 min (bands at 320 k-points) on 16 vCPUs (Intel Xeon), summing to 14 min.", "BoltzTraP2, band interpolation and Boltzmann transport (18 atoms, 12 bands, 584 irreducible k-points): 27 s on 4 vCPUs (Intel Xeon).", "Together these used 3.8 vCPU-hours."]}}